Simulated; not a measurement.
{"formula": "Gd2SiO5", "space_group": "P2_1/c", "property": "electric field gradients and quadrupole couplings", "method": {"name": "r²SCAN", "program": "dft", "known_error": "In our tests on 74 crystals, none a known magnet or with a U, 83 quadrupole couplings lay typically 10% from the measured ones, but small ones can be far off, and in four salts with nearly degenerate d orbitals Fe's Mössbauer splittings were mostly 1.6 to 3 times too large."}, "notes": ["The gradients are for atoms at rest. Vzz is the tensor's principal value of largest size. A coupling is the size of eQVzz/h, for the isotope's tabulated quadrupole moment Q (Stone, IAEA, INDC(NDS)-0833, 2021). A site's number counts its element's sites in the structure's order.", "Spin–orbit coupling is left out, which can move the gradients at and beside Gd. In our tests it moved some heavy elements' by next to nothing, and Bi's in Bi₂Se₃ by over half.", "The gradient at Gd1 and Gd2 is less sure than the known error says: in our tests on three metals, Gd's was 0.4 to 1.6 times the measured one.", "The gradients are those of the magnetic state, whose order, uneven filling of the orbitals or slight distortion can give a site a gradient or an asymmetry that the structure's symmetry forbids. Where it makes a site's atoms differ, the largest is given. An NQR line leaves out the hyperfine field of that order, which would split it.", "The remaining notes are on the crystal's structure and ground state.", "The gap in r²SCAN is typically 20 to 30% too narrow, by our tests.", "r²SCAN can choose the wrong magnetic order, or give one to a crystal that really has none."], "caution": "Some of these results are doubtful; see the notes after them.", "structure": {"cell": {"a": 9.137, "b": 7.047, "c": 6.748, "beta": 107.44}, "sites": [["Gd", "4e", 0.0257, 0.1246, 0.2338], ["Gd", "4e", 0.3858, 0.1464, 0.0831], ["Si", "4e", 0.2979, 0.5867, 0.039], ["O", "4e", 0.1152, 0.637, 0.9925], ["O", "4e", 0.1165, 0.1203, 0.9479], ["O", "4e", 0.2949, 0.0695, 0.356], ["O", "4e", 0.3666, 0.0427, 0.7452], ["O", "4e", 0.404, 0.7313, 0.5494]], "relaxed_in": "r²SCAN", "starting_structure": "a calculated one from the Materials Project"}, "values": {"sites": {"Gd1": {"Vzz_1e21_V_per_m2": -18.9, "asymmetry": 0.43, "isotope": "155Gd", "quadrupole_coupling_size_MHz": 579, "highest_NQR_line_MHz": 298}, "Gd2": {"Vzz_1e21_V_per_m2": -16.7, "asymmetry": 0.68, "isotope": "155Gd", "quadrupole_coupling_size_MHz": 513, "highest_NQR_line_MHz": 276}, "Si": {"Vzz_1e21_V_per_m2": 2.51, "asymmetry": 0.92}, "O1": {"Vzz_1e21_V_per_m2": 3.38, "asymmetry": 0.54, "Vzz_axis": "towards a neighbouring Si", "isotope": "17O", "quadrupole_coupling_size_MHz": 2.09, "highest_NQR_line_MHz": 0.597}, "O2": {"Vzz_1e21_V_per_m2": -0.85, "asymmetry": 0.63, "Vzz_axis": "at 74° to its shortest bond (to Gd)", "isotope": "17O", "quadrupole_coupling_size_MHz": 0.523, "highest_NQR_line_MHz": 0.147}, "O3": {"Vzz_1e21_V_per_m2": 3.65, "asymmetry": 0.15, "Vzz_axis": "towards a neighbouring Si", "isotope": "17O", "quadrupole_coupling_size_MHz": 2.26, "highest_NQR_line_MHz": 0.675}, "O4": {"Vzz_1e21_V_per_m2": 3.5, "asymmetry": 0.63, "Vzz_axis": "towards a neighbouring Si", "isotope": "17O", "quadrupole_coupling_size_MHz": 2.17, "highest_NQR_line_MHz": 0.609}, "O5": {"Vzz_1e21_V_per_m2": 3.76, "asymmetry": 0.34, "Vzz_axis": "towards a neighbouring Si", "isotope": "17O", "quadrupole_coupling_size_MHz": 2.33, "highest_NQR_line_MHz": 0.683}}}, "ground_state": {"method": "r²SCAN", "program": "dft", "energy_above_hull_meV_per_atom": 0, "magnetic_order": "antiferromagnetic", "kind_of_order_is_decided_in_this_method": false}, "notes_on_the_results": {"notes": ["By Löwdin's projections, O3's p orbital along the axis of Vzz holds 1.64 electrons, and the two across it 1.73 each on average; O4's p orbital along the axis of Vzz holds 1.63 electrons, and the two across it 1.73 each on average; O5's p orbital along the axis of Vzz holds 1.63 electrons, and the two across it 1.74 each on average. These counts move charge from anions to cations, so they compare only between sites with like neighbours, and to about 0.03 electron. So small an imbalance says little about the gradient.", "Where the asymmetry is near 1, Vzz's sign and axis say little.", "The remaining notes are on the crystal's structure and ground state.", "The magnetic order is undecided, since the lowest states are too close to rank with confidence.", "The gap depends on the order: in r²SCAN and on the same k-points, another state, with a net moment of 3.5 μB per formula unit, has a gap that is 0.08 eV narrower."]}, "run_times": {"this_property": ["r²SCAN single point with electric field gradients (32 atoms, 96 k-points, spin-polarised): 2.1 min on 16 vCPUs (AMD EPYC).", "r²SCAN single point (32 atoms, 96 k-points, spin-polarised): 3.0 min on 16 vCPUs (Intel Xeon).", "Together these used 82 vCPU-minutes."]}}